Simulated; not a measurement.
{"formula": "ScMnCu4In2", "space_group": "P4/mmm", "property": "magnetic ground state among collinear orders", "method": {"name": "r²SCAN", "program": "dft", "known_error": "On metals of V to Ni other than oxides and halides in our tests, it told rightly whether a magnet has a net moment or is an antiferromagnet in 82 of 96, made strong magnets' net moments 14% too large on average, and gave moments to 13 of 22 that have no magnetic order. Its competing phases and elements may have used any of our builds. Put on one zero, their energies agreed within 0.13 meV per atom in nine of ten, but about one magnetic run in fifty ended in another state."}, "notes": ["The moments are spins alone, and a site's is that within a sphere whose radius is about 0.4 of its atom's shortest bond.", "Moments that are too large can reverse the polarisation's sign, as they do in iron.", "In our tests r²SCAN made most magnetic metals' net moments too large, a few by over half. A weak moment can be several times too large, and even a large one may not be real."], "caution": "Some of these results are doubtful; see the notes after them.", "values": {"magnetic_order": "ferromagnetic", "kind_of_order_is_decided_in_this_method": true, "net_moment_μB_per_formula_unit": 3.99, "magnetisation_T": 0.38, "site_moments_μB": {"Mn": 4.01}, "spin_polarisation_at_fermi_level_percent": -19, "list_of_orders": [{"order": "parallel spins", "energy_meV_per_magnetic_atom": 0}, {"order": "spins opposed in none of the Mn–Mn pairs at 4.45 Å and half at 6.25 Å", "energy_meV_per_magnetic_atom": 21}, {"order": "spins opposed in all of the Mn–Mn pairs at 4.45 Å and none at 6.25 Å", "energy_meV_per_magnetic_atom": 55}, {"order": "spins opposed in none of the Mn–Mn pairs at 4.45 Å and all at 6.25 Å", "energy_meV_per_magnetic_atom": 57}]}, "structure": {"cell": {"a": 4.452, "c": 6.247}, "sites": [["Sc", "1a", 0, 0, 0], ["Mn", "1d", 0.5, 0.5, 0.5], ["Cu", "4i", 0, 0.5, 0.2616], ["In", "1b", 0, 0, 0.5], ["In", "1c", 0.5, 0.5, 0]], "relaxed_in": "r²SCAN", "starting_structure": "a calculated one from the Open Quantum Materials Database"}, "ground_state": {"method": "r²SCAN", "program": "dft", "energy_above_hull_meV_per_atom": 70}, "notes_on_the_results": {"notes": ["By their coarse meshes of k-points, the list's energies can be several meV off.", "The polarisation is averaged over about 0.1 eV, and is negative since it favours the minority spin.", "This is the lowest state found from seven collinear starts. The list's distances and energies, per Mn, are from rougher runs with fewer k-points, on the structure relaxed from parallel spins. With the full k-points, and relaxed only where that promised a gain, the best other state lies 9.7 meV per Mn higher. The best other state turns over less often than the simplest orders do, as with two layers up and two down, or unevenly, as with one spin in four. Against parallel spins, the lowest of the simplest lies at +31 meV per Mn with the full k-points. The list leaves out further states, from +88 up."]}}